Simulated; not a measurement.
{"formula": "ScPt2In2", "space_group": "Pmmn", "property": "plasma frequency and Fermi velocity", "method": {"name": "r²SCAN", "program": "The DFT code and BoltzTraP2 26.3.1", "known_error": "In our tests on 28 metals, its plasma frequencies missed the measured ones by 13% in the median and were mostly too high, most of all in the magnets Fe and FeSn, at 1.7 and 2.6 times the measured."}, "notes": ["BoltzTraP2 interpolated the bands from 3255 irreducible k-points. The sums over the Fermi surface are at 300 K, without spin–orbit coupling. The plasma frequency is Drude's, unscreened. All electrons are taken to have one mean free path λ, which isn't calculated. Correlations that make electrons heavier are left out."], "values": {"plasma_frequency_eV": 4.92, "rms_fermi_velocity_1e5_m_per_s": 6.27, "resistivity_times_mean_free_path_1e-16_ohm_m2": 13.5, "lowest_plasma_frequency_eV": 3.33, "highest_plasma_frequency_eV": 5.65, "resistivity_times_mean_free_path_along_best_axis_1e-16_ohm_m2": 10.7, "resistivity_times_mean_free_path_along_worst_axis_1e-16_ohm_m2": 27.2}, "structure": {"origin_choice": 2, "cell": {"a": 4.532, "b": 4.554, "c": 9.768}, "sites": [["Sc", "2a", 0.25, 0.25, 0.171], ["Pt", "2b", 0.25, 0.75, 0.3333], ["Pt", "2b", 0.25, 0.75, 0.9888], ["In", "2a", 0.25, 0.25, 0.4997], ["In", "2a", 0.25, 0.25, 0.8243]], "relaxed_in": "r²SCAN", "starting_structure": "a calculated one from the Alexandria database"}, "ground_state": {"method": "r²SCAN", "program": "dft", "energy_above_hull_meV_per_atom": 10, "magnetic_order": "none"}, "notes_on_the_results": {"notes": ["The plasma frequency is 5.65 eV along a, 5.43 along b and 3.33 along c, with a root mean square of 4.92. On their own k-mesh, these sums have 0.48 states per eV and atom at the Fermi level.", "The resistivity times λ is 10.7 × 10⁻¹⁶ Ω m² along a, 11.0 along b and 27.2 along c, with a harmonic mean of 13.5."]}, "run_times": {"this_property": ["r²SCAN single point with band energies, 11 runs (10 atoms, 216 k-points): from 9 s (bands at 75 k-points) to 42 s (bands at 1,085 k-points) on 16 vCPUs (AMD EPYC), summing to 4.3 min.", "BoltzTraP2, band interpolation and Boltzmann transport, 4 runs (10 atoms): from 6 s (7 bands, 75 irreducible k-points) to 11 s (6 bands, 1,210 irreducible k-points) on 4 vCPUs (Intel Xeon), summing to 30 s.", "BoltzTraP2, band interpolation and Boltzmann transport (10 atoms, 6 bands, 3,255 irreducible k-points): 51 s on 32 vCPUs (AMD EPYC).", "Together these used 98 vCPU-minutes."]}}